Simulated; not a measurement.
{"formula": "Tl2CuMnS4", "space_group": "Fddd", "property": "orbital make-up of the electronic states", "method": {"name": "r²SCAN, with Löwdin's projections of the states", "program": "our DFT code", "known_error": "In our tests on 61 crystals, our DFT code and VASP agreed within 0.05 eV on a centre and 1 point on a share nine times in ten, but another choice of orbitals often changes a share by 10 to 60% of itself, and typically moves a centre by 0.1 eV, or by 0.3 for an early metal's d and 0.7 for a metal's p."}, "notes": ["Our DFT code projects the states on free atoms' orbitals, made orthogonal by Löwdin's method, and our own script averages over energy, so counts and shares are approximate.", "A shell's centre is the mean energy of the middle 80% of its filled states, over all its element's atoms, and its marks are the means around their 10% and 90% points. Its count includes its share of the bonds, so a formally empty shell has one too.", "Energies are from the valence-band top, and states are counted down to −12 eV, or −17 for Tl 6s, Tl 6p and S 3p. A shell may have gaps between its marks, so its centre is a mean and needn't be a level. Weight in a distant band can pull a mark far out, and the centre too.", "The shares of the highest filled and the lowest empty state are means over any states that are degenerate with them. Those within 0.3 eV can differ, since a flatter band nearby can outweigh that state.", "The rest of the states lies in shells that aren't named, such as most elements' outer s, or in no orbital, as between the atoms. Most metals' empty p shells aren't projected on, so their neighbours' counts and shares take in part of that weight.", "These states are calculated without spin–orbit coupling, which would split Tl 6p.", "The remaining notes are on the crystal's structure and ground state.", "r²SCAN can choose the wrong magnetic order, or give one to a crystal that really has none."], "caution": "The crystal's structure or ground state is in some doubt; see the notes after the results.", "values": {"filled_shells": {"Tl 6s": {"electrons_per_atom": 1.9, "centre_eV": -4.65, "lower_mark_eV": -6.2, "upper_mark_eV": -1.9}, "Tl 6p": {"electrons_per_atom": 0.9, "centre_eV": null, "lower_mark_eV": null, "upper_mark_eV": -1.0}, "Cu 3d": {"electrons_per_atom": 9.6, "centre_eV": -2.57, "lower_mark_eV": -4.1, "upper_mark_eV": -0.9}, "Mn 3d": {"electrons_per_atom": 5.5, "centre_eV": -3.18, "lower_mark_eV": -4.9, "upper_mark_eV": -1.0}, "S 3p": {"electrons_per_atom": 4.6, "centre_eV": -3.04, "lower_mark_eV": -5.2, "upper_mark_eV": -0.8}}, "shares_within_0.3_eV_of_the_valence_band_top_percent": {"S 3p": 54, "Mn 3d": 19, "Cu 3d": 18, "Tl 6s": 4, "Tl 6p": 2, "the rest": 2}, "shares_within_0.3_eV_of_the_conduction_band_bottom_percent": {"S 3p": 49, "Mn 3d": 36, "Cu 3d": 4, "Tl 6p": 4, "Tl 6s": 1, "the rest": 6}, "shares_of_the_highest_filled_state_percent": {"S 3p": 59, "Cu 3d": 18, "Mn 3d": 16, "Tl 6s": 4, "Tl 6p": 1, "the rest": 2}, "shares_of_the_lowest_empty_state_percent": {"S 3p": 45, "Mn 3d": 38, "Tl 6p": 5, "Cu 3d": 4, "Tl 6s": 1, "the rest": 7}}, "structure": {"origin_choice": 2, "cell": {"a": 5.445, "b": 13.229, "c": 21.56}, "sites": [["Tl", "16g", 0.125, 0.125, 0.4438], ["Cu", "8a", 0.125, 0.125, 0.125], ["Mn", "8b", 0.125, 0.125, 0.625], ["S", "32h", 0.101, 0.2824, 0.9318]], "relaxed_in": "r²SCAN", "starting_structure": "a calculated one, made by putting other elements into a structure from the Materials Project or the Crystallography Open Database and relaxing it with the learned potential PET-OMat"}, "ground_state": {"method": "r²SCAN", "program": "our DFT code", "energy_above_hull_meV_per_atom": 54, "magnetic_order": "antiferromagnetic"}, "notes_on_the_results": {"notes": ["Part of Tl 6p lies far down, among the s bands, which pull its lower mark down to −13.2 eV, and can pull its centre too, which comes out at −4.96 eV, so neither is given as a value.", "The remaining notes are on the crystal's structure and ground state.", "Without a U, the gap in r²SCAN of a compound with moments on an open d shell can be several times too narrow."]}, "run_times": {"this_property": ["Our DFT code, r²SCAN single point with density of states (16 atoms, 6×6×6 k-mesh, 12×12×12 k-mesh for the density of states, spin-polarised): 4.5 min on 16 vCPUs (Intel Xeon)."]}}